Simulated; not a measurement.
{"formula": "La3Mg7In4", "space_group": "C2/m", "property": "electric field gradients and quadrupole couplings", "method": {"name": "r²SCAN", "program": "dft", "known_error": "In our tests on 74 crystals, 83 quadrupole couplings of various elements lay typically 10% from the measured ones, and within 25% four times in five, though small ones can be far off."}, "notes": ["The gradients are for atoms at rest. Vzz is the tensor's principal value of largest size. A coupling is the size of eQVzz/h, for the isotope's tabulated quadrupole moment Q (Stone, IAEA, INDC(NDS)-0833, 2021). A site's number counts its element's sites in the structure's order.", "Spin–orbit coupling is left out, which can move the gradients at and beside In. In our tests it moved some heavy elements' by next to nothing, and Bi's in Bi₂Se₃ by over half."], "caution": "Some of these results are doubtful; see the notes after them.", "structure": {"cell": {"a": 17.772, "b": 4.829, "c": 10.628, "beta": 125.85}, "sites": [["La", "2a", 0, 0, 0], ["La", "4i", 0.2979, 0, 0.2926], ["Mg", "2c", 0, 0, 0.5], ["Mg", "4i", 0.1559, 0, 0.4288], ["Mg", "4i", 0.3317, 0, 0.9817], ["Mg", "4i", 0.4962, 0, 0.6879], ["In", "4i", 0.129, 0, 0.8456], ["In", "4i", 0.35, 0, 0.7319]], "relaxed_in": "r²SCAN", "starting_structure": "a calculated one from the Alexandria database"}, "values": {"sites": {"La1": {"Vzz_1e21_V_per_m2": -5.0, "asymmetry": 0.25, "isotope": "139La", "quadrupole_coupling_size_MHz": 24.9, "highest_NQR_line_MHz": 5.3}, "La2": {"Vzz_1e21_V_per_m2": 7.51, "asymmetry": 0.1, "isotope": "139La", "quadrupole_coupling_size_MHz": 37.4, "highest_NQR_line_MHz": 8.01}, "Mg1": {"Vzz_1e21_V_per_m2": -0.39, "asymmetry": 0.32, "isotope": "25Mg", "quadrupole_coupling_size_MHz": 1.89, "highest_NQR_line_MHz": 0.555}, "Mg2": {"Vzz_1e21_V_per_m2": 0.87, "asymmetry": 0.64, "isotope": "25Mg", "quadrupole_coupling_size_MHz": 4.17, "highest_NQR_line_MHz": 1.17}, "Mg3": {"Vzz_1e21_V_per_m2": 0.6, "asymmetry": 0.08, "isotope": "25Mg", "quadrupole_coupling_size_MHz": 2.91, "highest_NQR_line_MHz": 0.872}, "Mg4": {"Vzz_1e21_V_per_m2": -0.69, "asymmetry": 0.21, "isotope": "25Mg", "quadrupole_coupling_size_MHz": 3.34, "highest_NQR_line_MHz": 0.993}, "In1": {"Vzz_1e21_V_per_m2": 11.5, "asymmetry": 0.48, "Vzz_axis": "at 69° to its shortest bond (to Mg)", "isotope": "115In", "quadrupole_coupling_size_MHz": 215, "highest_NQR_line_MHz": 35.2}, "In2": {"Vzz_1e21_V_per_m2": 5.09, "asymmetry": 0.87, "Vzz_axis": "at 18° to its shortest bond (to Mg)", "isotope": "115In", "quadrupole_coupling_size_MHz": 94.9, "highest_NQR_line_MHz": 14.8}}}, "ground_state": {"method": "r²SCAN", "program": "dft", "energy_above_hull_meV_per_atom": 10, "magnetic_order": "none"}, "notes_on_the_results": {"notes": ["By Löwdin's projections, In1's p orbital along the axis of Vzz holds 1.03 electrons, and the two across it 1.14 each on average; In2's p orbital along the axis of Vzz holds 1.10 electrons, and the two across it 1.11 each on average. These counts move charge from anions to cations, so they compare only between sites with like neighbours, and to about 0.03 electron. So small an imbalance says little about the gradient.", "At La1, La2, Mg1, Mg2, Mg3 and Mg4, a coarser mesh of k-points may change the gradient by up to a quarter, or by 0.04 × 10²¹ V/m² where it is small.", "Where the asymmetry is near 1, Vzz's sign and axis say little."]}, "run_times": {"this_property": ["r²SCAN single point with electric field gradients, 2 runs (14 atoms): 18 s (240 k-points) and 19 s (648 k-points) on 16 vCPUs.", "r²SCAN single point (14 atoms, 240 k-points): 18 s on 16 vCPUs (AMD EPYC).", "Together these used 15 vCPU-minutes."]}}